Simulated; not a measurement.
{"formula": "Ba3Pd7Pt2", "space_group": "R-3m", "property": "electric field gradients and quadrupole couplings", "method": {"name": "r²SCAN", "program": "our DFT code", "known_error": "These runs use's own PAW data, which differ from the ground state's."}, "notes": ["The gradients are for atoms at rest. Vzz is the tensor's principal value of largest size. A coupling is the size of eQVzz/h, for the isotope's tabulated quadrupole moment Q (Stone, IAEA, INDC(NDS)-0833, 2021). A site's number counts its element's sites in the structure's order.", "Spin–orbit coupling is left out, which can move the gradients at and beside Pt. In our tests it moved some heavy elements' by next to nothing, and Bi's in Bi₂Se₃ by over half.", "We haven't compared a gradient at Pt with measurement, so the known error doesn't cover it."], "caution": "Some of these results are doubtful; see the notes after them.", "structure": {"cell": {"a": 5.649, "c": 26.706}, "sites": [["Ba", "3a", 0, 0, 0], ["Ba", "6c", 0, 0, 0.1388], ["Pd", "3b", 0, 0, 0.5], ["Pd", "18h", 0.1661, 0.8339, 0.2529], ["Pt", "6c", 0, 0, 0.3326]], "relaxed_in": "r²SCAN", "starting_structure": "a calculated one from the Alexandria database"}, "values": {"sites": {"Ba1": {"Vzz_1e21_V_per_m2": 18.8, "asymmetry": 0.0, "isotope": "137Ba", "quadrupole_coupling_size_MHz": 107, "highest_NQR_line_MHz": 53.5}, "Ba2": {"Vzz_1e21_V_per_m2": 2.23, "asymmetry": 0.0, "isotope": "137Ba", "quadrupole_coupling_size_MHz": 12.7, "highest_NQR_line_MHz": 6.37}, "Pd1": {"Vzz_1e21_V_per_m2": -11.8, "asymmetry": 0.0, "isotope": "105Pd", "quadrupole_coupling_size_MHz": 189, "highest_NQR_line_MHz": 56.7}, "Pd2": {"Vzz_1e21_V_per_m2": -8.04, "asymmetry": 0.03, "isotope": "105Pd", "quadrupole_coupling_size_MHz": 128, "highest_NQR_line_MHz": 38.5}, "Pt": {"Vzz_1e21_V_per_m2": -9.57, "asymmetry": 0.0, "Vzz_axis": "along c"}}}, "ground_state": {"method": "r²SCAN", "program": "our DFT code", "energy_above_hull_meV_per_atom": 57, "magnetic_order": "none"}, "notes_on_the_results": {"notes": ["By Löwdin's projections in our DFT code, Pt's d orbitals hold 9.06 electrons, and dxy + dx²−y² − (dxz + dyz)/2 − dz² is +0.25, with z along the axis of Vzz. These counts move charge from anions to cations, so they compare only between sites with like neighbours, and to about 0.03 electron. A positive imbalance makes Vzz more positive, but uneven p orbitals, which aren't counted, often outweigh it.", "The gradient at Pd1, Pd2 and Pt is what is left of large parts that cancel. In our repeats of gradients over 0.3 × 10²¹ V/m² that passed our other checks, our DFT code's and VASP's sizes differed by over a quarter at 3 of 36 sites of Pd.", "At Ba1, Ba2, Pd1 and Pd2, a coarser mesh of k-points may change the gradient by up to a quarter, or by 0.04 × 10²¹ V/m² where it is small."]}, "run_times": {"this_property": ["Our DFT code, r²SCAN single point with electric field gradients (12 atoms, 864 k-points): 84 s on 4 vCPUs (Intel Xeon).", "Our DFT code, r²SCAN single point with electric field gradients on a coarser k-mesh as a check (12 atoms, 392 k-points): 30 s on 4 vCPUs (Intel Xeon).", "Our DFT code, r²SCAN single point (12 atoms, 392 k-points): 63 s on 4 vCPUs (Intel Xeon).", "Together these used 12 vCPU-minutes."]}}